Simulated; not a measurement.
{"formula": "Cu2Al2Te3S", "space_group": "C2", "property": "large polarons", "method": {"name": "r²SCAN+rVV10, by Fröhlich's model and Feynman's solution of it, from the band masses, the Born charges and the vibrations at Γ, with the response to a field in r²SCAN", "program": "dft", "known_error": "In our tests on six simple semiconductors and halides, the electrons' coupling lay within 20% of the value that follows from measurements in five (listed by Devreese, arXiv:cond-mat/0004497) and was half of it in CuCl (whose measured phonon we took from memory), and holes, edges of d or f bands and compounds of Pb, Bi or Po weren't tested."}, "notes": ["Spin–orbit coupling is left out. Where an edge is made of the levels of Te, other than s levels, it can change that carrier's mass severalfold, and the other values change with the mass.", "Masses are in electron masses, at the polar phonons' energy from each band edge, and α is the Fröhlich coupling. The model leaves out short-range forces, which can trap a carrier whatever its α.", "The remaining notes are on the crystal's structure and ground state.", "r²SCAN+rVV10 puts Cu's and Ag's filled d levels too high, so such a compound's gap is typically 0.6 to 1.1 eV too narrow, and can close."], "caution": "Some of these results are doubtful; see the notes after them.", "values": {"electron_frohlich_coupling": 0.206, "electron_polaron_binding_meV": 8.1, "electron_polaron_mass_m_e": 0.25, "hole_frohlich_coupling": 0.293, "hole_polaron_binding_meV": 12, "hole_polaron_mass_m_e": 0.42, "mean_longitudinal_polar_phonon_meV": 39}, "structure": {"cell": {"a": 12.879, "b": 5.823, "c": 5.836, "beta": 116.21}, "sites": [["Cu", "4c", 0.1137, 0, 0.8369], ["Al", "4c", 0.1178, 0.4522, 0.387], ["Te", "2a", 0, 0.7277, 0], ["Te", "4c", 0.2496, 0.7212, 0.7611], ["S", "2b", 0, 0.229, 0.5]], "relaxed_in": "r²SCAN+rVV10", "starting_structure": "a calculated one from the Open Quantum Materials Database"}, "ground_state": {"method": "r²SCAN+rVV10", "program": "dft", "energy_above_hull_meV_per_atom": 33, "magnetic_order": "none"}, "notes_on_the_results": {"notes": ["ε∞ is 8.09 and ε₀ is 9.86, and 1/ε∞ − 1/ε₀, as a mean over directions, is 0.0222. The longitudinal polar modes that screen most lie between 21 and 52 meV.", "Electrons, at Γ: the conductivity mass is 0.24, and α uses ⟨√m⟩² = 0.24. Summed over the polar modes, α is 0.21, and with a mean phonon of 39 meV the length √(ħ/2mω) is 20.0 Å. The polaron is bound by 8.1 meV, and its mass is 0.25.", "Holes, at Γ: the conductivity mass is 0.39, and α uses ⟨√m⟩² = 0.50. Summed over the polar modes, α is 0.29, and with a mean phonon of 40 meV the length √(ħ/2mω) is 13.8 Å. The polaron is bound by 11.7 meV, and its mass is 0.42. With the band's anisotropy, the coupling is taken to add to the polaron's mass as α = 0.40 would in a round band. By direction and band, the masses run from about 0.17 to 2.0 or more, so one mass stands for them only roughly.", "With so narrow a calculated gap, ε∞ and a light band's mass can be far off, and the polarons' values with them."]}, "run_times": {"this_property": ["r²SCAN+rVV10 finite-difference Γ-point phonons with their ground state (8 atoms, 128 k-points): 2.1 min on 16 vCPUs (AMD EPYC).", "r²SCAN DFPT permittivity and Born charges with their ground state (8 atoms, 128 k-points, further k-points of its own for the field's response): 69 s on 16 vCPUs (AMD EPYC).", "r²SCAN+rVV10 single point with band energies (8 atoms, 48 k-points, bands at 105 k-points): 12 s on 16 vCPUs (AMD EPYC).", "r²SCAN+rVV10 single point with band energies (8 atoms, 48 k-points, bands at 15 k-points): 11 s on 4 vCPUs (AMD EPYC).", "Together these used 56 vCPU-minutes."]}}